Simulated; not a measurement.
{"formula": "RbAgHfF6", "space_group": "P-31c", "property": "refractive index and optical absorption", "method": {"name": "r²SCAN by independent particles, moved to HSE06's gap, without excitons, local fields, phonons or spin–orbit coupling", "program": "dft", "known_error": "In our tests on 54 crystals with direct gaps over 1.2 eV, it missed the refractive index measured below the gap by 3% on average, while Abbe numbers were about a quarter too high, and absorption near the edge was often only half the measured."}, "notes": ["The onsets rest on HSE06's gap, which is too narrow in such halides, and leave out excitons, which lower a real edge and so take back part of that error. In our tests on five, that gap lay from 1.5 eV under the measured edge of absorption to 0.3 above it.", "The remaining notes are on the crystal's structure and ground state.", "r²SCAN puts Cu's and Ag's filled d levels too high, so such a compound's gap is typically 1 to 2 eV too narrow, and can close.", "With spin–orbit coupling a gap in r²SCAN is usually too narrow, so it needn't be nearer the real one than the gap without."], "caution": "Some of these results are doubtful; see the notes after them.", "values": {"refractive_index_at_long_wavelengths": 1.43, "electronic_permittivity": 2.06, "refractive_index_at_589_nm": 1.44, "refractive_index_at_589_nm_by_polarisation": {"across c": 1.45, "along c": 1.43}, "birefringence_at_long_wavelengths": 0.015, "birefringence_at_589_nm": 0.016, "abbe_number": 80, "onset_of_direct_absorption_at_1_per_μm_eV": 7.64, "onset_above_band_gap_eV": 2.27, "onset_of_direct_absorption_at_10_per_μm_eV": 7.67, "direct_absorption_at_589_nm_per_μm": 0, "efficiency_of_an_ideal_solar_cell_0.5_μm_thick_by_direct_absorption_percent": 0.0}, "structure": {"cell": {"a": 6.095, "c": 11.169}, "sites": [["Rb", "2b", 0, 0, 0], ["Ag", "2c", "1/3", "2/3", 0.25], ["Hf", "2d", "2/3", "1/3", 0.25], ["F", "12i", 0.0558, 0.4014, 0.6484]], "relaxed_in": "r²SCAN", "starting_structure": "a calculated one from the Alexandria database"}, "ground_state": {"method": "r²SCAN", "program": "dft", "energy_above_hull_meV_per_atom": 46, "magnetic_order": "none"}, "notes_on_the_results": {"notes": ["Every transition is moved up by 1.52 eV, which makes the least direct gap 5.37 eV, as in HSE06. That is also its band gap.", "The transition across r²SCAN's least direct gap, at Γ, is weak: its Kane energy 2|p|²/m is 0.02 eV, as a mean over polarisations (0.03 across c and 0.00 along c). That is summed over the 4 transitions within about 0.03 eV of the lowest. The first transition at that point whose mean Kane energy is 1 eV or more lies 2.96 eV higher.", "Direct absorption that is under 1 per μm, but can still matter in a thick piece, begins at the least direct gap of 5.37 eV.", "The polarisations' onsets lie close together: their spread, from where one reaches 1 per μm to where all do, is 0.01 eV.", "Up to 12 eV, the mean ε₂, smoothed by 0.1 eV, has peaks of 0.30 at 7.7 eV, 1.3 at 9.5 eV, 3.8 at 10.9 eV and 2.0 at 11.4 eV.", "Spin–orbit coupling, which is left out, narrows the least direct gap by 0.10 eV, and may move the onsets by as much."]}, "run_times": {"this_property": ["HSE06 single point with band energies (18 atoms, 18 k-points, bands at 2 k-points): 18 s on 16 vCPUs (Intel Xeon).", "r²SCAN single point with independent-particle optics (18 atoms, 75 k-points, 176 bands, k·p interpolation between the k-points): 96 s on 4 vCPUs (Intel Xeon).", "r²SCAN single point with independent-particle optics (18 atoms, 75 k-points, 1 k-point for the optics, 47 empty bands): 33 s on 4 vCPUs (Intel Xeon).", "Together these used 13 vCPU-minutes."]}}